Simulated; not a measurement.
{"formula": "LaScAgAl", "space_group": "F-43m", "property": "orbital make-up of the electronic states", "method": {"name": "r²SCAN, with Löwdin's projections of the states", "program": "our DFT code", "known_error": "In our tests on 61 crystals, our DFT code and VASP agreed within 0.05 eV on a centre and 1 point on a share nine times in ten, but another choice of orbitals often changes a share by 10 to 60% of itself, and typically moves a centre by 0.1 eV, or by 0.3 for an early metal's d and 0.7 for a metal's p."}, "notes": ["Our DFT code projects the states on free atoms' orbitals, made orthogonal by Löwdin's method, and our own script averages over energy, so counts and shares are approximate.", "A shell's centre is the mean energy of the middle 80% of its filled states, over all its element's atoms, and its marks are the means around their 10% and 90% points. Its count includes its share of the bonds, so a formally empty shell has one too.", "Energies are from the Fermi level, and states are counted down to −12 eV, or −17 for La 5d, Sc 3d and Al 3p. A shell may have gaps between its marks, so its centre is a mean and needn't be a level. Weight in a distant band can pull a mark far out, and the centre too.", "Densities of states are of both spins, and are converged to about 5%, except beside narrow peaks and in dips. Those at the Fermi level are averaged over about 0.1 eV, so beside a steep edge they take in its tail.", "The rest of the states lies in shells that aren't named, such as most elements' outer s, or in no orbital, as between the atoms. Most metals' empty p shells aren't projected on, so their neighbours' counts and shares take in part of that weight.", "The d shells of La and Sc are wide enough to take in part of the neighbours' states, so their weight in the filled states and at the Fermi level can be too high.", "The f shell of La is empty in the free atom, so its count is mixed in from other states, and its weight in the filled states and at the Fermi level depends much on the projection."], "values": {"filled_shells": {"La 5d": {"electrons_per_atom": 2.6, "centre_eV": -2.04, "lower_mark_eV": -5.1, "upper_mark_eV": -0.4}, "La 4f": {"electrons_per_atom": 0.2, "centre_eV": -1.42, "lower_mark_eV": -4.9, "upper_mark_eV": -0.2}, "Sc 3d": {"electrons_per_atom": 1.5, "centre_eV": -1.44, "lower_mark_eV": -4.3, "upper_mark_eV": -0.2}, "Ag 4d": {"electrons_per_atom": 9.7, "centre_eV": -5.04, "lower_mark_eV": -5.3, "upper_mark_eV": -4.6}, "Al 3p": {"electrons_per_atom": 2.5, "centre_eV": -1.5, "lower_mark_eV": -3.8, "upper_mark_eV": -0.4}}, "states_at_the_fermi_level_per_eV_per_atom": 0.81, "mean_states_per_eV_per_atom_in_ranges_from_the_fermi_level": {"−1.5 to 0 eV": 0.7, "−0.3 to 0 eV": 0.52, "0 to 0.3 eV": 1.09, "0 to 1.5 eV": 1.27}, "shares_at_the_fermi_level_percent": {"Sc 3d": 44, "La 5d": 35, "Al 3p": 8, "Ag 4d": 4, "La 4f": 2, "the rest": 8}, "states_at_the_fermi_level_per_eV_per_atom_of_its_element": {"La 5d": 1.12, "La 4f": 0.081, "Sc 3d": 1.42, "Ag 4d": 0.12, "Al 3p": 0.26}}, "structure": {"cell": {"a": 7.293}, "sites": [["La", "4a", 0, 0, 0], ["Sc", "4b", 0.5, 0.5, 0.5], ["Ag", "4c", 0.25, 0.25, 0.25], ["Al", "4d", 0.75, 0.75, 0.75]], "relaxed_in": "r²SCAN", "starting_structure": "a calculated one from the Alexandria database"}, "ground_state": {"method": "r²SCAN", "program": "our DFT code", "energy_above_hull_meV_per_atom": 98, "magnetic_order": "none"}, "notes_on_the_results": {"notes": ["Within 1.5 eV of the Fermi level the density of states, per eV and atom and averaged over about 0.1 eV, is highest (2.13) at +0.85 eV. It stays above half of that from +0.73 to +1.48 eV. Within 1.5 eV of the Fermi level it is lowest (0.49) at +0.55 eV."]}, "run_times": {"this_property": ["Our DFT code, r²SCAN single point with density of states (4 atoms, 9×9×9 k-mesh, 16×16×16 k-mesh for the density of states): 26 s on 4 vCPUs (Intel Xeon)."]}}